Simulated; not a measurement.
{"formula": "SnSb2Te4", "space_group": "Cmcm", "property": "relaxed structure and formation energy", "method": {"name": "r²SCAN+rVV10", "program": "dft"}, "notes": ["A learned potential took the relaxation's first steps, and DFT finished it. No distortion of lower symmetry was looked for, except any that an order of spins or orbitals brings, so the crystal may be unstable against one.", "The values with spin–orbit coupling rest on a further run, with no atom moved. All the others leave it out.", "The hull is built from a list of measured and predicted phases of these elements, in the same method. Most of those were relaxed by a learned potential and then loosely by DFT, which in a few left the potential's cell as it was.", "A label such as Te1 counts that element's sites, in the structure's order.", "The formation energy is relative to grey Sn, rhombohedral Sb and trigonal Te."], "caution": "Some of these results are doubtful; see the notes after them.", "values": {"formation_energy_eV_per_atom": -0.12, "energy_above_hull_meV_per_atom": 57, "cohesive_energy_eV_per_atom": 2.84, "band_gap_eV": 0.0, "states_at_fermi_level_per_eV_per_atom": 0.005, "unenhanced_sommerfeld_coefficient_mJ_per_K2_per_mol_of_atoms": 0.011, "density_g_per_cm3": 6.29, "volume_Å3_per_atom": 32.89, "magnetic_order": "none", "formation_energy_with_spin_orbit_eV_per_atom": -0.11, "band_gap_with_spin_orbit_eV": 0.0, "states_at_fermi_level_with_spin_orbit_per_eV_per_atom": 0.012, "dimensions_of_bonding": 3, "is_polar": false, "nearest_neighbours_Å": {"Sn–Te": 2.95, "Sb–Te": 2.97}, "neighbours": {"Sn": "6 Te (2 at 2.95 and 4 at 3.51 Å, the nearest two 94° apart) [2 more Te at 3.92 Å]", "Sb": "6 Te at 2.97 to 3.11 Å [SbTe₆ octahedron]", "Te1": "4 Sb at 3.09 Å", "Te2": "2 Sn at 2.95 Å and 2 Sb at 3.11 Å", "Te3": "3 Sb (1 at 2.97 and 2 at 3.03 Å) and 2 Sn at 3.51 Å"}, "lowest_mixture_of_other_formulas": [{"formula": "SnSb6Te10", "space_group": "R-3m", "share_of_atoms": 0.809, "formation_energy_eV_per_atom": -0.151, "structure_is_by_analogy": true}, {"formula": "SnTe", "space_group": "Fm-3m", "share_of_atoms": 0.191, "formation_energy_eV_per_atom": -0.283, "structure_is_from": "the Materials Project"}], "energy_above_that_mixture_meV_per_atom": 57}, "measured": ["Measured on SnSb2Te4 (trigonal, R-3m): density 6.493 g/cm³ (calculated from lattice parameters).", "Measured on SnSb2Te4 (R-3m): formation enthalpy -140.4 kJ/mol (298 K, EMF).", "Measured on SnSb2Te4 (R-3m): formation enthalpy -143.6 kJ/mol (powder, 298 K, EMF of concentration cells).", "Measured on SnSb2Te4 (R-3m): formation enthalpy -143.6 kJ/mol, or -0.2126 eV/atom (powder, 298 K, EMF of concentration cells).", "Measured on SnSb2Te4 (R-3m): volume 31.94 Å³/atom (diffraction)."], "structure": {"cell": {"a": 4.312, "b": 14.291, "c": 14.945}, "sites": [["Sn", "4c", 0, 0.0838, 0.25], ["Sb", "8f", 0, 0.3579, 0.0585], ["Te", "4a", 0, 0, 0], ["Te", "4c", 0, 0.4431, 0.25], ["Te", "8f", 0, 0.2744, 0.6232]], "relaxed_in": "r²SCAN+rVV10", "before_relaxation": {"source": "a calculated one from the Alexandria database", "space_group": "Cmcm", "cell": {"a": 4.355, "b": 14.504, "c": 15.069}, "sites": [["Sn", "4c", 0, 0.0845, 0.25], ["Sb", "8f", 0, 0.3583, 0.0591], ["Te", "4a", 0, 0, 0], ["Te", "4c", 0, 0.4441, 0.25], ["Te", "8f", 0, 0.2737, 0.6228]]}}, "notes_on_the_results": {"notes": ["The states at the Fermi level are averaged over about 0.1 eV. The mesh of k-points doesn't resolve so few, so they and the Sommerfeld coefficient are only rough.", "Through its 6 Te, Sn shares faces with 2 Sn, edges with 2 Sb, and corners with 12 Sb. Through its 6 Te, Sb shares edges with 1 Sn and 5 Sb, and corners with 6 Sn and 3 Sb (Sb–Te–Sb 134 to 180°).", "Another structure of this formula, one from the Materials Project in space group R-3m, lies 56 meV per atom below the crystal. That structure has a formation energy of −0.176 eV per atom and 32.4 Å³ per atom, and is listed with 7 atoms in its primitive cell. On its own mesh of k-points, that structure's gap is 0.7 eV in r²SCAN+rVV10 (a full calculation, which looks between those k-points, may find it up to 1 eV narrower, or closed). The Materials Project or the COD lists a sample in that space group.", "No moments survive from a start with parallel spins.", "Any gap is under 0.05 eV, as the valence and conduction bands touch or nearly do.", "With spin–orbit coupling it has no gap, as the valence and conduction bands overlap by at least 0.05 eV.", "Its bands, in r²SCAN+rVV10, touch or overlap only slightly, and that functional can close a real gap."], "on_the_method": {"known_error": "On compounds with a large volume per atom in our tests, it missed measured formation enthalpies by 0.06 eV per atom and volumes by 1.7% on average. Its competing phases and elements may have used any of our builds. Put on one zero, their energies agreed within 0.13 meV per atom in nine of ten, but about one magnetic run in fifty ended in another state."}}, "run_times": {"relaxation_and_ground_state": ["The learned potential PET-MAD, first guess at the structure, which DFT may not use (14 atoms): 17 s on 4 vCPUs (AMD EPYC).", "r²SCAN+rVV10 single point, 3 runs (14 atoms, 24 k-points): from 11 s (light settings) to 29 s (spin-polarised) on 4 vCPUs (Intel Xeon), summing to 59 s.", "r²SCAN+rVV10 single point (14 atoms, 96 k-points): 12 s on 16 vCPUs (Intel Xeon).", "r²SCAN+rVV10 relaxation (14 atoms, 48 k-points, 8 steps): 25 s on 16 vCPUs (Intel Xeon).", "r²SCAN+rVV10 single point with band energies, 3 runs (14 atoms, 80 k-points): from 8 s (bands at 7 k-points) to 20 s (bands at 84 k-points) on 16 vCPUs (Intel Xeon), summing to 40 s.", "r²SCAN+rVV10 single point with density of states (14 atoms, 40 k-points, 320-point k-mesh for the density of states): 31 s on 16 vCPUs (Intel Xeon).", "r²SCAN+rVV10+SOC single point with density of states (14 atoms, 40 k-points, 320-point k-mesh for the density of states): 3.3 min on 16 vCPUs (AMD EPYC).", "r²SCAN+rVV10+SOC single point with band energies (14 atoms, 40 k-points, bands at 11 k-points): 24 s on 16 vCPUs (Intel Xeon).", "Together these used 93 vCPU-minutes."]}}